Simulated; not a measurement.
{"formula": "Ru2CuAl3", "space_group": "Cmmm", "property": "plasma frequency and Fermi velocity", "method": {"name": "r²SCAN", "program": "The DFT code and BoltzTraP2 26.3.1", "known_error": "In our tests on 28 metals, its plasma frequencies missed the measured ones by 13% in the median and were mostly too high, most of all in the magnets Fe and FeSn, at 1.7 and 2.6 times the measured."}, "notes": ["BoltzTraP2 interpolated the bands from 432 irreducible k-points. The sums over the Fermi surface are at 300 K, without spin–orbit coupling. The plasma frequency is Drude's, unscreened. All electrons are taken to have one mean free path λ, which isn't calculated. Correlations that make electrons heavier are left out."], "structure": {"cell": {"a": 4.127, "b": 12.504, "c": 3.049}, "sites": [["Ru", "4i", 0, 0.3411, 0], ["Cu", "2a", 0, 0, 0], ["Al", "2c", 0.5, 0, 0.5], ["Al", "4j", 0, 0.1737, 0.5]], "relaxed_in": "r²SCAN", "starting_structure": "a calculated one from the Alexandria database"}, "values": {"plasma_frequency_eV": 4.5, "rms_fermi_velocity_1e5_m_per_s": 5.47, "resistivity_times_mean_free_path_1e-16_ohm_m2": 16.3, "lowest_plasma_frequency_eV": 4.12, "highest_plasma_frequency_eV": 4.84, "resistivity_times_mean_free_path_along_best_axis_1e-16_ohm_m2": 15.0, "resistivity_times_mean_free_path_along_worst_axis_1e-16_ohm_m2": 19.7}, "ground_state": {"method": "r²SCAN", "program": "dft", "energy_above_hull_meV_per_atom": 0, "magnetic_order": "none"}, "notes_on_the_results": {"notes": ["The plasma frequency is 4.84 eV along a, 4.49 along b and 4.12 along c, with a root mean square of 4.50. On their own k-mesh, these sums have 0.34 states per eV and atom at the Fermi level.", "The resistivity times λ is 15.0 × 10⁻¹⁶ Ω m² along a, 15.1 along c and 19.7 along b, with a harmonic mean of 16.3."]}, "run_times": {"this_property": ["r²SCAN single point with band energies, 2 runs (6 atoms, 560 k-points): 11 s (bands at 320 k-points) and 15 s (bands at 170 k-points) on 4 vCPUs (AMD EPYC).", "r²SCAN single point with band energies (6 atoms, 560 k-points, bands at 432 k-points): 7 s on 16 vCPUs (AMD EPYC).", "BoltzTraP2, band interpolation and Boltzmann transport, 2 runs (6 atoms): 8 s (4 bands, 170 irreducible k-points) and 10 s (5 bands, 432 irreducible k-points) on 4 vCPUs (AMD EPYC).", "Together these used 4.8 vCPU-minutes."]}}